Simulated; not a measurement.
{"material": "amorphous Nb₁₅Ta₅Te₈₀ oxide", "family": "optical oxide films and glasses", "design": {"base": "Te", "second": "Nb", "second_percent": 15, "third": "Ta", "third_percent": 5, "fourth": null, "fourth_percent": 0}, "nominal_atomic_percent": {"Nb": 4.84, "O": 67.74, "Ta": 1.61, "Te": 25.81}, "method": "One cell of this glass, which learned potentials quenched from the melt and DFT then relaxed. One cell's values scatter about the glass's. Springs kept the hot anions from pairing. So fast a quench leaves more disorder than a real glass has, and the composition may really crystallise or unmix. VASP then calculated the cells in r²SCAN+rVV10 at one k-point, without spin. A cell counts as relaxed if no force is over 0.15 eV/Å. A learned potential proposes how the ions follow a strain or a field, and directions in which it slides are pinned. That can leave one cell's modulus a fifth too high. The moduli are Voigt's averages, an upper bound. Neighbours are counted within 1.32 times the cation's usual distance to its three nearest anions, and their means are over the cations. The mean bond length averages each kind of bond's median. The formation energy is from the elements' crystals and molecules, whose runs had their own cutoff and k-meshes, with no correction. The electrons' responses are plain r²SCAN's. The spectrum is of independent electrons on a finer mesh, with the empty bands raised by HSE06's shift. Tauc's line is fitted where α is 30,000 to 200,000 per cm, and no gap is given where it ends well below the cells' lowest transitions. The index is at 633 nm, from ε∞ in a finite field, with that spectrum's dispersion.", "check_against_measurements": {"summary": "Against measurements on dense films and bulk glasses of oxides and oxynitrides, this method's mean error, and its root-mean-square error in a change, were: density 1% low and 5% (45 cases); Young's modulus 18% low and 21% (29 cases); index 1% high and 3% (34 cases); dielectric constant κ 3% low and 37% (76 cases); Tauc gap 13% low and 23% (31 cases, and 1 with no value). Over amorphous materials of all sorts, they were 1% high and 2% for 50 bond lengths, and 1% high and 13% for 53 coordination numbers. No formation energy or thermal conductivity was compared.", "properties": {"density": {"bar": "met", "least_change_taken_as_resolved": "12%"}, "Young's modulus": {"bar": "missed, with an error in a change of 21% (23% among films), against a bar of 11% and 64% for predicting no change", "least_change_taken_as_resolved": "26%"}, "refractive index": {"bar": "missed, with an error in a change of 4.1% among films, against a bar of 3.5% and 19% for predicting no change", "least_change_taken_as_resolved": "7%"}, "dielectric constant κ": {"bar": "missed, with an error in a change of 37% (45% among films), against a bar of 15% and 90% for predicting no change", "least_change_taken_as_resolved": "57%"}, "Tauc gap": {"bar": "missed, with an error in a change of 23%, against a bar of 9% and 39% for predicting no change", "least_change_taken_as_resolved": "26%"}, "mean bond length": {"bar": "missed, with an error in a change of 2.7% among films, against a bar of 2% and 22% for predicting no change", "least_change_taken_as_resolved": "4%"}, "mean coordination number": {"bar": "missed, with an error in a change of 13% (15% among films), against a bar of 10% and 69% for predicting no change", "least_change_taken_as_resolved": "17%"}}}, "atoms_in_the_cell": {"Nb": 5, "O": 67, "Ta": 1, "Te": 26}, "density_g_per_cm3": 5.577, "youngs_modulus_gpa": 44.679, "mean_coordination": 4.469, "mean_bond_length_angstrom": 1.975, "formation_energy_ev_per_atom": -1.469, "static_dielectric_constant": 25.137, "refractive_index": 2.228, "tauc_gap_ev": 3.409, "bulk_modulus_gpa": 32.867, "shear_modulus_gpa": 17.543, "electronic_dielectric_constant": 4.659, "hse06_gap_between_levels_at_gamma_ev": 3.505, "failures": [], "structure_from_the_learned_potential": {"cubic_cell_side_angstrom": 11.337, "positions_angstrom": {"Nb": [[1.108, 9.217, 5.395], [5.391, 5.138, 10.582], [2.167, 3.061, 5.886], [3.341, 7.31, 4.209], [7.281, 2.4, 0.123]], "O": [[7.461, 6.403, 4.753], [10.898, 8.526, 4.238], [6.523, 2.61, 1.846], [2.336, 1.348, 1.498], [1.603, 7.168, 5.002], [2.483, 4.452, 1.226], [6.491, 3.516, 4.354], [0.039, 8.502, 7.006], [10.144, 4.366, 7.32], [8.978, 2.847, 1.404], [5.751, 4.27, 8.74], [8.125, 1.284, 3.716], [9.11, 7.214, 2.872], [0.36, 6.657, 2.182], [2.874, 5.549, 3.547], [3.988, 10.234, 1.433], [1.589, 10.628, 11.017], [7.918, 9.529, 7.82], [7.704, 4.992, 2.351], [2.044, 2.486, 3.997], [9.353, 3.955, 4.191], [7.436, 9.588, 2.841], [7.542, 4.478, 11.035], [10.127, 8.474, 9.721], [9.731, 5.674, 9.752], [3.483, 0.864, 5.789], [3.707, 5.517, 10.021], [2.538, 4.905, 6.476], [0.46, 4.031, 5.372], [6.343, 9.419, 5.469], [9.888, 11.173, 10.64], [2.147, 1.826, 10.226], [3.849, 0.097, 8.665], [4.928, 5.72, 1.144], [9.143, 6.82, 7.173], [2.84, 7.7, 2.062], [5.315, 5.841, 3.695], [7.596, 0.514, 0.66], [1.008, 4.892, 8.786], [0.43, 10.769, 4.82], [4.199, 7.343, 5.882], [10.072, 11.313, 2.099], [10.718, 1.68, 4.089], [7.34, 9.46, 10.662], [4.411, 8.789, 8.364], [2.648, 2.664, 7.803], [4.181, 3.32, 5.442], [4.397, 1.372, 3.31], [5.795, 1.887, 7.186], [2.966, 8.193, 11.007], [5.332, 3.291, 11.127], [6.117, 6.896, 10.173], [7.721, 4.358, 6.382], [6.64, 1.651, 9.706], [8.391, 7.086, 0.28], [8.602, 0.554, 6.321], [11.154, 1.99, 9.074], [0.772, 1.828, 6.532], [6.564, 7.254, 7.194], [2.207, 9.942, 6.961], [10.488, 10.796, 7.928], [4.95, 8.38, 3.247], [8.996, 2.413, 10.306], [1.053, 6.312, 11.01], [11.294, 3.841, 11.215], [2.335, 7.183, 7.917], [2.738, 9.237, 4.375]], "Ta": [[8.019, 3.065, 3.017]], "Te": [[5.101, 2.442, 8.894], [10.21, 2.968, 5.632], [5.894, 10.025, 3.739], [10.709, 6.71, 3.794], [3.035, 0.375, 11.269], [1.481, 1.238, 8.387], [7.854, 7.848, 9.888], [8.621, 0.015, 8.06], [1.044, 5.88, 7.209], [9.258, 5.279, 0.173], [4.034, 10.395, 7.153], [7.182, 6.709, 2.824], [4.359, 8.455, 0.985], [7.915, 8.209, 6.306], [10.685, 1.906, 10.981], [0.115, 9.316, 8.748], [1.764, 4.485, 10.65], [4.009, 4.505, 2.376], [5.197, 1.718, 5.244], [9.704, 0.086, 3.984], [2.591, 0.805, 3.337], [6.135, 5.04, 5.482], [8.582, 5.145, 7.982], [8.843, 10.425, 0.692], [1.292, 7.826, 0.769], [4.275, 7.002, 7.808]]}}, "structure_relaxed_by_dft": {"cubic_cell_side_angstrom": 11.445, "positions_angstrom": {"Nb": [[1.087, 9.058, 5.593], [5.633, 5.133, 10.645], [2.156, 3.066, 6.052], [3.451, 7.55, 4.057], [7.27, 2.286, 0.104]], "O": [[7.627, 6.474, 4.798], [10.773, 8.061, 4.927], [6.574, 2.657, 1.888], [2.33, 1.253, 1.676], [1.598, 7.341, 4.525], [2.866, 4.061, 1.034], [6.659, 3.346, 4.509], [11.399, 8.645, 7.313], [10.494, 4.525, 7.529], [9.021, 2.738, 1.342], [5.833, 4.22, 8.874], [8.21, 1.195, 3.677], [9.257, 7.346, 2.883], [0.26, 8.104, 2.142], [3.158, 5.83, 3.131], [4.521, 10.364, 1.173], [1.792, 10.482, 0.13], [7.865, 9.586, 7.84], [8.024, 4.977, 2.467], [2.014, 2.509, 4.089], [9.559, 3.67, 4.169], [7.574, 9.701, 2.953], [7.634, 4.507, 11.169], [10.041, 8.668, 9.859], [9.627, 6.021, 9.854], [3.342, 1.12, 5.964], [3.734, 5.308, 10.196], [2.392, 4.891, 6.742], [0.474, 3.927, 5.393], [6.329, 9.423, 5.483], [9.955, 11.281, 10.794], [1.894, 1.623, 10.509], [3.697, 0.094, 8.759], [5.144, 5.6, 1.093], [9.063, 6.871, 7.375], [2.909, 8.25, 1.922], [5.7, 5.617, 3.631], [7.592, 0.454, 0.689], [1.233, 5.94, 9.192], [0.457, 10.403, 4.671], [4.358, 7.028, 5.631], [10.101, 11.39, 2.152], [10.842, 1.383, 4.347], [7.459, 9.607, 10.715], [4.435, 8.929, 8.061], [2.406, 2.768, 8.092], [4.18, 3.416, 5.529], [4.371, 1.33, 3.473], [5.75, 1.944, 7.318], [3.272, 8.245, 10.916], [5.475, 3.189, 11.193], [6.143, 6.863, 10.222], [8.043, 4.451, 6.35], [6.536, 1.473, 9.804], [8.348, 7.241, 0.273], [8.464, 0.53, 6.32], [11.156, 2.117, 9.175], [0.756, 1.774, 6.621], [6.489, 7.266, 7.19], [2.008, 10.212, 7.063], [10.33, 10.962, 7.969], [5.074, 8.444, 3.207], [8.859, 2.267, 10.316], [1.466, 6.251, 0.442], [10.79, 4.011, 11.076], [2.379, 7.475, 7.275], [2.999, 9.274, 4.826]], "Ta": [[8.127, 3.011, 2.996]], "Te": [[5.079, 2.422, 9.064], [10.399, 2.808, 5.667], [5.986, 10.101, 3.77], [11.03, 6.904, 3.478], [3.038, 0.405, 0.085], [1.332, 1.272, 8.578], [8.007, 7.956, 9.976], [8.43, 11.432, 8.053], [0.989, 6.062, 7.364], [9.365, 5.377, 0.153], [3.843, 10.627, 7.153], [7.402, 6.692, 2.853], [4.589, 8.549, 0.835], [7.91, 8.209, 6.366], [10.581, 2.087, 11.073], [11.327, 9.624, 8.924], [2.027, 4.747, 10.835], [4.233, 4.469, 2.356], [5.17, 1.792, 5.39], [9.651, 11.381, 3.978], [2.557, 0.817, 3.541], [6.382, 5.006, 5.476], [8.811, 5.085, 8.063], [8.877, 10.481, 0.66], [1.489, 8.22, 0.511], [4.324, 7.133, 7.561]]}}, "run_times": ["melt and quench on the learned potential PET-MAD-S 1.6 (with VASP's single points, to correct its pressure), 6 runs (96 to 103 atoms): 7,324 to 8,912 s each on 4 vCPUs (AMD EPYC).", "r²SCAN+rVV10 relaxation in VASP, 6 runs (96 to 103 atoms): 653 to 2,138 s each on 16 vCPUs (AMD EPYC, Intel Xeon).", "r²SCAN response to a field in VASP, 4 runs (96 to 103 atoms): 1,639 to 4,560 s each on 16 vCPUs (AMD EPYC, Intel Xeon).", "r²SCAN+rVV10 force constants in VASP, 4 runs (96 to 103 atoms): 557 to 1,108 s each on 16 vCPUs (AMD EPYC).", "r²SCAN+rVV10 elastic constants in VASP, 6 runs (96 to 103 atoms): 880 to 1,787 s each on 16 vCPUs (AMD EPYC).", "HSE06 levels in VASP, 4 runs (96 to 103 atoms): 172 to 364 s each on 16 vCPUs (AMD EPYC, Intel Xeon).", "r²SCAN optical spectrum in VASP, 4 runs (96 to 103 atoms): 481 to 1,072 s each on 16 vCPUs (AMD EPYC, Intel Xeon)."]}